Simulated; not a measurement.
{"formula": "CsVO3", "space_group": "Pbcm", "property": "relaxed structure and ground state", "method": {"name": "B3LYP", "program": "dft", "in_general": "The crystal is relaxed with density functional theory in a plane-wave PAW code, using B3LYP, a hybrid functional that was fitted to molecules, with a fifth of exact exchange, with spin. DFT starts from a learned potential's guess (PET-MAD or PET-OMat) where that lies near the starting structure, and from the starting structure too where the guess goes far. A few collinear magnetic orders are tried wherever a moment survives, and the relaxation keeps the starting symmetry unless such an order lowers it. All this is at 0 K, for perfectly ordered crystals, without zero-point energy, spin–orbit coupling, a Hubbard U or long-range dispersion forces. Here r²SCAN relaxes each crystal first and searches its magnetic orders. B3LYP then relaxes it again on a coarser k-mesh, and its energy is corrected to the usual mesh by the change that r²SCAN shows between the two. In HSE06, where we tested it, that leaves an error of about 2 meV per atom in an insulator, and up to 20 in a metal. Where both functionals give a crystal no moments and a gap of over 0.15 eV, and r²SCAN shows that the coarser mesh displaces its structure, that is corrected in the same way."}, "values": {"volume_Å3_per_atom": 23.66, "density_g_per_cm3": 3.25, "band_gap_eV": 4.81, "least_direct_gap_eV": 4.82, "magnetic_order": "none"}, "structure": {"cell": {"a": 6.051, "b": 13.713, "c": 5.704}, "sites": [["Cs", "4d", 0.2127, 0.1006, 0.25], ["V", "4d", 0.3409, 0.8245, 0.25], ["O", "4c", 0.5931, 0.25, 0], ["O", "4d", 0.0831, 0.861, 0.25], ["O", "4d", 0.4971, 0.4196, 0.25]], "relaxed_in": "B3LYP", "starting_structure": "a measured one from the Crystallography Open Database", "before_relaxation": {"space_group": "Pbcm", "cell": {"a": 5.393, "b": 12.249, "c": 5.786}, "sites": [["Cs", "4d", 0.0817, 0.099, 0.25], ["V", "4d", 0.4511, 0.8277, 0.25], ["O", "4c", 0.4545, 0.25, 0], ["O", "4d", 0.1512, 0.8459, 0.25], ["O", "4d", 0.4099, 0.4467, 0.25]]}}, "measured": ["Measured at an unlisted temperature: a = 5.393 Å, b = 12.249 Å and c = 5.786 Å (Hawthorne and Calvo, Journal of Solid State Chemistry 22, 157, 1977; COD 1527493). The relaxed volume is 23.8% larger. In the measured cell, the relaxed fractional coordinates put the farthest atom 0.75 Å from its measured place."], "notes_on_the_results": {"notes": ["Relaxed CsVO₃: space group Pbcm, 20 atoms in the primitive cell, 23.66 Å³ per atom, 3.25 g/cm³", "Neighbours: Cs has 9 O (8 at 3.04 to 3.41 and 1 at 3.99 Å) and 1 V at 3.86 Å [2 more O at 4.50 Å]. V has 4 O (1 at 1.63, 1 at 1.64 and 2 at 1.80 Å) [VO₄ tetrahedron, uneven bonds, angles 105 to 113°]. O1 has 2 V at 1.80 Å (154° apart) and 2 Cs at 3.40 Å. O2 has 1 V at 1.64 Å and 4 Cs (1 at 3.38, 2 at 3.41 and 1 at 3.99 Å). O3 has 1 V at 1.63 Å and 3 Cs (1 at 3.04 and 2 at 3.34 Å). The shortest V–V distance is 3.51 Å.", "Formation energy: −2.614 eV per atom, from bcc Cs (space group Im-3m), bcc V (space group Im-3m) and O₂ molecules.", "Magnetism: no moments.", "r²SCAN had relaxed the crystal to 19.42 Å³ per atom.", "Band gap (B3LYP): 4.81 eV, indirect, from a point near k = (0, 0, 0.2) to Γ. At their nearest, the two edges' k-points lie 0.22 Å⁻¹ apart. The least direct gap is 4.82 eV, at Γ. On this structure r²SCAN's gap is 3.33 eV, and its least direct gap is 3.34 eV. Here k is in the reciprocal axes of the conventional cell."]}, "run_times": {"this_calculation": ["r²SCAN single point, 4 runs (20 atoms): from 7 s (8 k-points) to 21 s (100 k-points) on 4 vCPUs (AMD EPYC), summing to 64 s.", "r²SCAN relaxation (20 atoms, 24 k-points, 8 steps): 7 s on 16 vCPUs (AMD EPYC).", "B3LYP relaxation, 2 runs (20 atoms, 8 k-points): 22 s (2 steps) and 50 s (11 steps) on 16 vCPUs (AMD EPYC).", "r²SCAN single point with band energies (20 atoms, 24 k-points, bands at 48 k-points): 13 s on 16 vCPUs (Intel Xeon).", "r²SCAN single point with band energies (20 atoms, 24 k-points, bands at 11 k-points): 16 s on 4 vCPUs (AMD EPYC).", "B3LYP single point with band energies (20 atoms, 18 k-points, bands at 2 k-points): 23 s on 16 vCPUs (Intel Xeon).", "Together these used 36 vCPU-minutes."]}}